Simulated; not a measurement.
{"formula": "Zr6Pd5Au", "space_group": "C2/m", "property": "Bader charges", "method": {"name": "r²SCAN, with Bader's analysis of the density", "program": "our DFT code", "known_error": "In our tests on over 100 crystals, our DFT code's and VASP's mean charges of an element differed by 0.01 e in the median, and by about 0.3 e at most, in perchlorates, where our DFT code's match a calculation with all the electrons."}, "notes": ["Sites are numbered by element in the order of the structure's list, and are given only where an element's atoms differ by 0.05 e or more.", "A Bader charge is not an oxidation state: in a salt it's usually smaller, and in an alloy it also counts how the atoms share the space.", "Our own script averages the atoms' charges, and gives any maximum of the density on a bond between two like atoms of a non-metal or metalloid to those atoms.", "Electrons between the atoms, as in an electride, count as an atom's unless the density has a maximum there.", "The values leave out spin–orbit coupling."], "structure": {"cell": {"a": 14.984, "b": 5.954, "c": 5.147, "beta": 105.01}, "sites": [["Zr", "4g", 0, 0.2484, 0], ["Zr", "8j", 0.1704, 0.2487, 0.723], ["Pd", "2c", 0, 0, 0.5], ["Pd", "4i", 0.164, 0, 0.2466], ["Pd", "4i", 0.3357, 0, 0.7529], ["Au", "2d", 0, 0.5, 0.5]], "relaxed_in": "r²SCAN", "starting_structure": "a calculated one from the Alexandria database"}, "values": {"mean_charges_e": {"Zr": 1.38, "Pd": -1.35, "Au": -1.57}, "charges_of_unlike_sites_e": {"Pd1": -1.28, "Pd2": -1.39, "Pd3": -1.34}, "mean_basin_volumes_Å3": {"Zr": 14.8, "Pd": 21.7, "Au": 24.1}}, "ground_state": {"method": "r²SCAN", "program": "our DFT code", "energy_above_hull_meV_per_atom": 75, "magnetic_order": "none"}, "run_times": {"this_property": ["Our DFT code, r²SCAN single point with Bader charges (12 atoms, 480 k-points): 32 s on 16 vCPUs (Intel Xeon)."]}}